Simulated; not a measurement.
{"formula": "Sc5Si2.25Sn0.75", "space_group": "P6_3/mcm", "property": "random alloy", "of": {"alloy": "Sc5(Si1-xSnx)3", "x": 0.25}, "method": {"name": "r²SCAN on a special quasirandom cell of 64 atoms, at 0 K and without the entropy of mixing", "program": "The DFT code, and icet 4.0 for the arrangement", "known_error": "We have no test on such alloys, and in our tests on eight alloys of two metals, the mixing energy missed the measured or fitted one by 17 meV per atom on average, and by 48 in Cu–Au."}, "notes": ["Neither end member was found to have moments, and the cell was calculated without spin.", "r²SCAN puts grey tin, the reference for Sn, about 0.1 eV per atom too far below white tin, the metal (against the real difference in Mehl et al., arXiv:2010.07168). So a metal's formation energy can be about 0.1 eV too high for each Sn atom, as our fit to measured intermetallics also finds, with a wide scatter. That changes its energy above the hull only where elemental Sn is a competing phase."], "values": {"mixing_energy_meV_per_atom": 16.6, "interaction_parameter_eV_per_shared_site": 0.236, "formation_energy_eV_per_atom": -0.779, "density_g_per_cm3": 3.8, "volume_Å3_per_atom": 20.57, "volume_above_vegards_law_percent": 0.1}, "structure": {"cell": {"a": 8.024, "c": 5.904}, "sites": [["Sc", "4d", "1/3", "2/3", 0], ["Sc", "6g", 0.2408, 0, 0.25], [{"Si": 0.75, "Sn": 0.25}, "6g", 0.6057, 0, 0.25]], "relaxed_in": "r²SCAN", "starting_structure": "one between the relaxed Sc5Si3 and Sc5Sn3, both begun in the structure of Sc5Si3, which is a calculated one from the Materials Project"}, "ground_state": {"method": "r²SCAN", "program": "dft", "energy_above_hull_meV_per_atom": 17}, "notes_on_the_results": {"notes": ["The mixing energy takes the end members on the cell's own k-points, and would be 16.7 meV per atom with them on their usual meshes. In our tests on small cells of metals, the k-points left errors of up to 4 meV per atom in the mixing energy.", "The structure is the supercell's average, in Sc5Si3's symmetry, and the atoms lie up to 0.22 Å from its sites. A learned potential took the relaxation's first steps, and DFT finished it.", "The formation energy is relative to hcp Sc (ferromagnetic in r²SCAN, unlike the real metal; the moments lower that metal by about 40 meV per Sc atom), diamond Si and grey Sn."]}, "run_times": {"this_property": ["r²SCAN single point, 7 runs (16 atoms): from 8 s (150 k-points, light settings) to 27 s (150 k-points, spin-polarised, light settings) on 4 vCPUs (AMD EPYC), summing to 1.8 min.", "r²SCAN single point, 6 runs: from 8 s (16 atoms, 441 k-points) to 37 s (32 atoms, 108 k-points, spin-polarised, light settings) on 16 vCPUs (AMD EPYC), summing to 1.9 min.", "r²SCAN relaxation (16 atoms, 175 k-points, 3 steps): 6 s on 16 vCPUs (AMD EPYC).", "r²SCAN single point with band energies (16 atoms, 175 k-points, bands at 92 k-points): 11 s on 16 vCPUs (AMD EPYC).", "The learned potential PET-MAD, first guess at the structure, which DFT may not use (16 atoms): 13 s on 4 vCPUs (AMD EPYC).", "r²SCAN single point, 10 runs (16 atoms): from 18 s (150 k-points, light settings) to 1.9 min (300 k-points) on 4 vCPUs (Intel Xeon), summing to 10 min.", "r²SCAN single point, 7 runs: from 24 s (16 atoms, 150 k-points, spin-polarised, light settings) to 3.3 min (64 atoms, 75 k-points) on 16 vCPUs, summing to 7.7 min.", "r²SCAN relaxation, 2 runs (5 steps): 11 s (16 atoms, 150 k-points) and 4.5 min (64 atoms, 40 k-points) on 16 vCPUs (Intel Xeon).", "r²SCAN single point with band energies (16 atoms, 175 k-points, bands at 78 k-points): 21 s on 16 vCPUs (Intel Xeon).", "The learned potential PET-MAD, relaxations of the shaken end members, with the choice of their supercell (64 atoms): 40 s on 4 vCPUs (AMD EPYC).", "icet and the learned potential PET-MAD, search for a special quasirandom structure, and its relaxation to start DFT from (64 atoms): 28 s on 4 vCPUs (AMD EPYC).", "Together these used 4.8 vCPU-hours.", "Its runs, timed or not, include those on its pure end members."]}}